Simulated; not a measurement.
{"formula": "KNdPdO3", "space_group": "C2/m", "property": "elastic stiffness", "method": {"name": "r²SCAN, from the stresses under strains of about 1% with the atoms relaxed, at 0 K", "program": "our DFT code", "known_error": "In our tests of r²SCAN on semiconductors and insulators without moments, the bulk modulus was typically 6% from the measured one (167 crystals), and the shear modulus 4%, mostly too high (57)."}, "notes": ["The constants are the independent ones, in Voigt's notation, with x along a and y in the plane of a and b.", "The first three moduli are a polycrystal's, as Hill's means of Reuss's and Voigt's bounds, and they give the sound speeds and the Debye temperature. The hydrostatic bulk modulus is a single crystal's, in the limit of zero pressure. The minimum conductivity is Cahill's estimate of what vibrations alone would carry in the same solid fully disordered, at high temperature, and isn't the crystal's.", "An elastically stable crystal can still have unstable vibrations.", "With 4f held in the core, any softening from those electrons' order or their response to a strain is left out. In our tests on 19 such crystals of trivalent lanthanides, eight of them elements, the bulk modulus was typically 4% from the measured one.", "The remaining notes are on the crystal's structure and ground state.", "Nd is calculated as trivalent, with its 4f electrons held in the core, so their moment and levels are left out. Its PAW file is pslibrary's, regenerated with an added f projector that was set by agreement with VASP."], "caution": "The crystal's structure or ground state is in some doubt; see the notes after the results.", "structure": {"cell": {"a": 13.262, "b": 3.95, "c": 7.407, "beta": 105.07}, "sites": [["K", "4i", 0.1428, 0, 0.0648], ["Nd", "4i", 0.1495, 0, 0.5794], ["Pd", "4i", 0.4937, 0, 0.7268], ["O", "4i", 0.0063, 0, 0.3051], ["O", "4i", 0.3322, 0, 0.6346], ["O", "4i", 0.348, 0, 0.2188]], "relaxed_in": "r²SCAN", "starting_structure": "a measured one from the Crystallography Open Database"}, "values": {"bulk_modulus_GPa": 82.6, "shear_modulus_GPa": 46.4, "young_modulus_GPa": 117, "poisson_ratio": 0.26, "elastically_stable": true, "elastic_constants_GPa": {"C11": 219, "C12": 66.0, "C13": 39.0, "C22": 267, "C23": 35.1, "C33": 85.4, "C44": 26.1, "C55": 30.4, "C66": 63.5, "C15": 17.0, "C25": 5.3, "C35": 1.3, "C46": 2.7}, "density_g_per_cm3": 5.99, "hydrostatic_bulk_modulus_GPa": 70.6, "bulk_modulus_bounds_GPa": [70.6, 94.6], "shear_modulus_bounds_GPa": [40.1, 52.8], "universal_anisotropy_index": 1.9, "bulk_over_shear_modulus": 1.78, "young_moduli_along_x_y_z_GPa": [184, 240, 76.2], "linear_compressibilities_along_x_y_z_per_TPa": [2.39, 1.9, 9.87], "longitudinal_sound_speed_km_per_s": 4.91, "transverse_sound_speed_km_per_s": 2.78, "mean_sound_speed_km_per_s": 3.1, "debye_temperature_K": 369, "minimum_lattice_thermal_conductivity_W_per_m_K": 0.93}, "ground_state": {"method": "r²SCAN", "program": "our DFT code", "energy_above_hull_meV_per_atom": 0, "magnetic_order_without_4f_moments": "none"}, "notes_on_the_results": {"notes": ["The remaining notes are on the crystal's structure and ground state.", "In our tests on compounds of Rh, Ir, Pd, Pt or Au with oxygen or a halogen, so narrow a gap in r²SCAN was typically 45 to 65% narrower than HSE06's, which may itself be too wide."]}, "run_times": {"this_property": ["Our DFT code, r²SCAN relaxation in a fixed cell for the elastic constants, 9 runs (12 atoms, 288 k-points): from 13 s (2 steps) to 44 s (5 steps) on 16 vCPUs (AMD EPYC), summing to 4.9 min."]}}